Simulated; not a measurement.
{"step": "cyclo[CH2CH2CH2CH2CH2CH2CH2CH]* → cyclo[CH2CH2CH2CH2CH2CH2CHCH]* + H*", "face": "Rh(100)", "about": "Part of a network of reactions for the thermal atomic layer deposition of Rh on itself. The slab was cut from the crystal at rev-vdW-DF2's lattice (a = 3.811 Å), and is 7.6 Å thick, with its lowest 60% of atoms held. In rev-vdW-DF2 its surface energy is 14% above that of the lowest face that was tried, (111). In rev-vdW-DF2's tests of this slab with Cl, CO and an adatom, a finer k-mesh than the energies' moved an energy of adsorption by up to 0.01 eV (0.6%), a wider cell (where the site was the same) by 0.007 eV (0.4%), and more held layers by 0.02 eV (1.1%), where the percentages are of those energies' mean size.", "method": "Plane-wave PAW DFT in our DFT code. rev-vdW-DF2 made the structures and vibrations, from starts that learned potentials proposed, and r²SCAN+rVV10, optB88-vdW and RPBE are single points on those structures. optB88-vdW is close kin to rev-vdW-DF2, so their agreement shows little, and RPBE has no dispersion, so it binds large fragments too weakly. A star marks what is adsorbed. Each fragment is alone in its cell on a clean face, where a film that grows is crowded and rough. Energies are electronic, with no zero-point energy unless they say so. The slab is Rh80, with its lowest 48 atoms held, in a cell of 1.16 nm² by 27.5 Å, with a dipole correction. Its k-mesh is 2×2 shifted for structures and 3×3 for energies, which are extrapolated from a Gaussian smearing of 0.2 eV. Each energy had a search for lower electronic states. rev-vdW-DF2's also tested for a magnet, and the other methods have spin only where it found one. Wavenumbers are with the slab held still, so by the reduced mass the stretch of a bond to one of its atoms is too low, by up to about half where that atom is much the lighter. Reactants and products are each at their lowest found, and apart, from runs that aren't among those timed here. Atoms count as bonded within 1.22 times the sum of their covalent radii plus 0.1 Å, and hollows of different stacking aren't told apart.", "search": "The learned potential PET-MAD began 18 scans and 40 guesses with the bonds half made, and refined the lowest, which it also tried at 24 other places. Another learned potential climbed from 32 copies of the lowest tops. DFT tried 3 of the lowest paths, and a lower one may exist. Moves between sites and conformers are taken to be faster than the step. One calculator jumped between all these structures, which is the likely cause of any warning on its trajectory's energy.", "known_errors": ["Against 15 barriers of small molecules on Ru, Rh, Ir and NiAl, derived from measurements (three are those of functionals that match molecular beams, one of them RPBE), the mean absolute error was 0.41 eV (46% of the mean size) in rev-vdW-DF2, 0.50 (55%) in r²SCAN+rVV10, 0.35 (39%) in optB88-vdW and 0.16 (18%) in RPBE. On average rev-vdW-DF2 put the 7 from the gas 0.56 eV (77%) too low, the 5 splittings on the surface 0.29 eV (31%) too low and the 3 recombinations 0.28 eV (22%) too high. In rev-vdW-DF2, 29 differences between them of over 0.2 eV (0.87 on average) were 58% off, and 86% had the right sign. So rev-vdW-DF2 missed our pass mark (0.2 eV and 25%, with differences under 50% off and 85% right in sign). RPBE met it. Trends between faces are barely tested. No measured case had a halogen, a precursor or a large ligand, or was on Mo or a silicide.", "A random 162 steps were searched again on PET-MAD alone, about three times as hard and from another seed. In rev-vdW-DF2 its top was over 0.1 eV lower (about 14% of a typical barrier) in 24, and that much higher in 11. Only 10 of the lower ones were converged saddles that lead to the products, and those were at most 0.5 eV lower.", "As a test of the program alone, VASP made r²SCAN+rVV10 single points on the same structures for 1099 steps of smaller fragments without spin. Its barriers differed from our DFT code's by a mean 0.004 eV (0.6% of their mean size), and by at most 0.03."], "outcome": "The top is a saddle that was converged on DFT's forces, with a negative curvature along its mode. DFT relaxations from its two sides gave the structures before and after it. Those could stop at 0.05 eV/Å, so either may be a shelf and no true minimum.", "top_above_the_reactants_eV": {"rev-vdW-DF2": 0.21, "r²SCAN+rVV10": 0.2, "optB88-vdW": 0.26, "RPBE": 0.11, "range": "0.15 eV, 77% of their mean size (0.06 eV without RPBE)"}, "reaction_energy_eV": {"rev-vdW-DF2": -0.61, "r²SCAN+rVV10": -0.73, "optB88-vdW": -0.51, "RPBE": -0.54, "range": "0.22 eV, 37% of their mean size (0.22 eV without RPBE)", "signs": "agree"}, "rates": {"about": "By transition-state theory, at kT/h over the highest in free energy of the top and the two sides, with no tunnelling, diffusion or count of equivalent paths. Where two fragments meet, a constant is per site, and is to be multiplied by both coverages. The adsorbate's atoms vibrate harmonically on a rigid slab, with imaginary modes and those under 50 cm⁻¹ raised to that, which understates the entropy of what is loosely bound.", "°C": [200, 300, 400], "forward": {"rev-vdW-DF2_zero_point_change_to_the_top_eV": -0.07, "rev-vdW-DF2_prefactor_over_the_top_at_300_°C_per_s": "5.7e+12", "log10_rate_constant_per_s": {"rev-vdW-DF2": [11.2, 11.5, 11.7], "r²SCAN+rVV10": [11.3, 11.6, 11.8], "optB88-vdW": [10.6, 11.0, 11.3], "RPBE": [12.2, 12.3, 12.5], "range": [1.6, 1.3, 1.2], "range_without_RPBE": [0.7, 0.6, 0.5]}}, "backward": {"rev-vdW-DF2_zero_point_change_to_the_top_eV": 0.05, "rev-vdW-DF2_prefactor_over_the_top_at_300_°C_per_s": "7.8e+12", "log10_rate_constant_per_s": {"rev-vdW-DF2": [3.5, 5.2, 6.3], "r²SCAN+rVV10": [2.4, 4.2, 5.5], "optB88-vdW": [4.0, 5.6, 6.7], "RPBE": [5.4, 6.7, 7.6], "range": [3.0, 2.5, 2.1], "range_without_RPBE": [1.6, 1.4, 1.2]}}}, "in_rev-vdW-DF2": {"apart": {"cyclo[CH2CH2CH2CH2CH2CH2CH2CH]*": "C to 1 Rh; H to 1 Rh", "cyclo[CH2CH2CH2CH2CH2CH2CHCH]*": "C to 2 Rh (×2); H to 1 Rh (×2)", "H*": "H to 2 Rh"}, "along_the_path": {"before": {"eV_against_the_top_on_the_structures_mesh": -0.01, "parting_C21–H23_Å": 1.27, "bonded": "C to 1 Rh (×2); H to 1 Rh"}, "top": {"eV_against_the_top_on_the_structures_mesh": 0.0, "parting_C21–H23_Å": 1.43, "bonded": "C to 1 Rh (×2); H to 2 Rh"}, "after": {"eV_against_the_top_on_the_structures_mesh": -0.59, "parting_C21–H23_Å": 2.48, "bonded": "C to 1 Rh (×2); H to 2 Rh"}}, "at_the_top": {"bonds_to_the_slab_Å": {"C1–Rh(s)": [2.16], "C21–Rh(s)": [2.26], "H23–Rh(s)": [1.74, 1.95]}, "own_bonds_Å": {"C1–C3": 1.51, "C3–C6": 1.54, "C6–C9": 1.53, "C9–C12": 1.55, "C12–C15": 1.54, "C15–C18": 1.54, "C1–C21": 1.46, "C18–C21": 1.52}, "bader_charge_e": 0.01, "bader_charges_e": {"C1": -0.11, "C3": 0.04, "C6": 0.05, "C9": 0.05, "C12": 0.04, "C15": 0.04, "C18": 0.05, "C21": -0.07}, "work_function_eV": {"clean": 5.37, "with_it": 4.38}, "d_band_centre_of_the_bonded_atoms_when_clean_eV": -1.69, "largest_move_of_a_slab_atom_Å": 0.24, "wavenumbers_cm-1": "426i 19 37 48 93 146 158 214 248 258 302 339 368 429 471 501 556 661 711 760 803 813 847 880 928 943 959 976 1003 1052 1083 1089 1098 1133 1147 1177 1201 1215 1223 1267 1277 1289 1294 1316 1325 1340 1351 1365 1409 1418 1427 1429 1441 1450 1470 2845 2852 2914 2915 2920 2929 2935 2946 2954 2960 2965 2969 2973 2986", "structure_Å": "C1 0.00 0.00 2.16; H2 -0.94 0.57 2.22; C3 1.16 0.70 2.84; H4 1.13 1.78 2.64; H5 2.13 0.33 2.43; C6 1.15 0.44 4.36; H7 2.01 0.98 4.80; H8 1.36 -0.63 4.53; C9 -0.11 0.84 5.13; H10 0.11 0.67 6.20; H11 -0.26 1.93 5.03; C12 -1.46 0.15 4.82; H13 -1.94 0.62 3.95; H14 -2.12 0.37 5.67; C15 -1.45 -1.38 4.61; H16 -2.35 -1.81 5.07; H17 -0.59 -1.84 5.14; C18 -1.44 -1.85 3.14; H19 -2.31 -1.41 2.61; H20 -1.56 -2.95 3.09; C21 -0.17 -1.42 2.43; H22 0.74 -1.89 2.85; H23 -0.21 -2.32 1.31; Rh(s) 0.03 -0.97 0.23; Rh(s) 0.00 -3.74 0.00"}}, "run_times": ["a search for a fragment's poses with the learned potential PET-MAD (103 atoms): 730 s on 16 vCPUs (Intel Xeon).", "a search for a step's saddles with the learned potential PET-MAD (103 atoms): 1,069 s on 16 vCPUs (Intel Xeon).", "rev-vdW-DF2 search for a saddle and its ends in our DFT code, with the learned potential PET-MAD choosing the steps (103 atoms): 1,328 s on 16 vCPUs (AMD EPYC).", "rev-vdW-DF2 relaxation of a slab in our DFT code (80 atoms): 67 s on 16 vCPUs (Intel Xeon).", "rev-vdW-DF2 single point on a slab in our DFT code, with a search for lower electronic states, 3 runs (80 to 103 atoms): 27 to 1,364 s each on 16 vCPUs (AMD EPYC, Intel Xeon).", "r²SCAN+rVV10 single point on a slab in our DFT code, with a search for lower electronic states, 2 runs (80 to 103 atoms): 194 to 1,052 s each on 16 vCPUs (AMD EPYC, Intel Xeon).", "optB88-vdW single point on a slab in our DFT code, with a search for lower electronic states, 2 runs (80 to 103 atoms): 53 to 95 s each on 16 vCPUs (AMD EPYC).", "RPBE single point on a slab in our DFT code, with a search for lower electronic states, 2 runs (80 to 103 atoms): 59 to 95 s each on 16 vCPUs (AMD EPYC).", "searches for saddles and their ends with a learned potential, and not DFT (103 atoms): 7 s on one shared H100.", "rev-vdW-DF2 force constants of an adsorbate by finite differences in our DFT code, 4 runs (103 atoms): 915 to 1,004 s each on 16 vCPUs (AMD EPYC, Intel Xeon)."]}